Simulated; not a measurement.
{"formula": "CaLa2Fe3O9", "space_group": "Pnma", "property": "altermagnetism and spin splitting", "method": {"name": "r²SCAN+U (U = 2.5 eV on Fe)", "program": "dft", "known_error": "Its classing of a given order agreed with a second analysis for all 137 antiferromagnets in our tests, and r²SCAN overstated the largest splitting by 40% in the one metal that we set against photoemission (Yang et al., arXiv:2405.12575)."}, "notes": ["These values belong to the calculated collinear order, which may well not be the real one, and another order would have others.", "In the calculated order, spins are opposed in all of the Fe2–Fe2 pairs at 3.84 Å and in none of the Fe1–Fe1 pairs at 3.87 Å. An element's sites are numbered as they come in the structure. The real crystal's pattern can be another.", "The remaining notes are on the crystal's structure and ground state.", "In our tests on oxides, the gap in r²SCAN with a U missed measured ones by 0.5 eV on average, and was about as often too wide as too narrow.", "r²SCAN+U can choose the wrong magnetic order, or give one to a crystal that really has none."], "caution": "The crystal's structure or ground state is in some doubt; see the notes after the results.", "values": {"is_altermagnet": true, "largest_spin_moment_within_a_sphere_μB": 3.9, "wave_type": "d", "mean_splitting_in_the_top_1_eV_of_filled_states_eV": 0.016, "mean_splitting_in_the_bottom_1_eV_of_empty_states_eV": 0.004, "largest_splitting_in_those_filled_states_eV": 0.107, "is_clearly_below_other_sorts_of_order": null, "best_other_order_less_best_altermagnet_meV_per_magnetic_atom": 10.0}, "structure": {"cell": {"a": 16.58, "b": 7.74, "c": 5.49}, "sites": [["Ca", "4c", 0.153, 0.25, 0.0056], ["La", "4c", 0.3224, 0.25, 0.49], ["La", "4c", 0.4927, 0.25, 0.0045], ["Fe", "4a", 0, 0, 0], ["Fe", "8d", 0.1692, 0.0018, 0.4949], ["O", "4c", 0.0025, 0.25, 0.9386], ["O", "4c", 0.1695, 0.25, 0.5774], ["O", "4c", 0.3432, 0.25, 0.9262], ["O", "8d", 0.0707, 0.0334, 0.2738], ["O", "8d", 0.0909, 0.5355, 0.7794], ["O", "8d", 0.2371, 0.0435, 0.206]], "relaxed_in": "r²SCAN+U (U = 2.5 eV on Fe)", "starting_structure": "a calculated one from the Materials Project"}, "ground_state": {"method": "r²SCAN+U", "program": "dft", "energy_above_hull_meV_per_atom": 3, "magnetic_order": "antiferromagnetic"}, "notes_on_the_results": {"notes": ["It is an altermagnet, of d-wave type. No translation or inversion takes one spin's atoms to the other's, but a twofold screw rotation does. So the two spins' bands are split, with a sign that changes across two surfaces through Γ. Of the orders that were searched, the best that isn't an altermagnet lies 10 meV per Fe higher. That compares the best order of each sort on the structure and k-points of the search's rougher runs, and so leaves out what each gains by relaxing. An order that alternates from cell to cell is no altermagnet. For each of the 7 distinct ways to double the cell, the one that is most like this order was also run, with no atom moved from this order's own relaxed structure. The lowest of those, which alternates across the (100) planes, lies 19 meV per Fe higher. The energy that is given for the best other order counts the lowest of the doubled cells too.", "The splittings leave out spin–orbit coupling, and are between each band and the same band of the other spin at its k-point. A mean splitting is over a mesh of 251 k-points that is skewed to keep off the planes where symmetry allows no splitting. The largest splitting found in the top 1 eV of the filled states is 0.11 eV, between −0.78 and −0.67 eV from the valence top, at a point near k = (0.22, 0.2, 0.15). Bands are paired in order of energy, which understates a splitting where they cross. Here k is in the reciprocal axes of the conventional cell.", "The remaining notes are on the crystal's structure and ground state.", "In its magnetic order, a distortion shifts atoms by up to 0.06 Å, which is averaged out in the structure that is given."]}, "run_times": {"this_property": ["r²SCAN+U single point with band energies (60 atoms, 60 k-points, bands at 125 k-points, spin-polarised): 4.0 min on 16 vCPUs (AMD EPYC).", "r²SCAN+U single point, 8 runs (spin-polarised): from 76 s (60 atoms, 48 k-points) to 7.9 min (120 atoms, 24 k-points) on 16 vCPUs, summing to 32 min.", "Together these used 9.7 vCPU-hours."]}}